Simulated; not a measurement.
{"formula": "LaMg3", "space_group": "Fm-3m", "property": "optical response and colour of a metal", "method": {"name": "r²SCAN", "program": "dft", "known_error": "In our tests on 21 metals, its reflectance near 633 nm missed the measured one by 4 percentage points in the median, but by 19 to 28 in copper, TiN and AuAl₂, and in an earlier test by 38 in VN."}, "notes": ["The spectrum is that of independent particles, without local fields or spin–orbit coupling. The free electrons' damping isn't calculated, but taken as 0.1 eV. The transitions between bands are smeared by 0.1 eV, and their lifetimes, which would smooth peaks and dips, are left out.", "A reflectance is a flat surface's at normal incidence, and the colour is that of its mirror reflection in daylight. They and ε are means over polarisations. The film is free-standing and has that mean ε, and the sunlight is AM1.5G. The sphere is far smaller than the wavelength, and a value for a range is a mean over photon energy.", "r²SCAN misplaces the f levels of La, so the transitions from or to them are unreliable.", "The lowest plasmon is taken as the first energy at which ε₁ rises through zero with an ε₂ under 2, or under 5 if that zero is sharp. The strongest peak of energy loss can lie far higher. Over 8 eV ε₁ often grazes zero, so the plasmon can be many eV wide, and another zero could have counted. Its energy hasn't been tested against measurement."], "caution": "The crystal's structure or ground state is in some doubt; see the notes after the results.", "values": {"unscreened_plasma_energy_of_free_electrons_eV": 4.13, "lowest_plasmon_eV": 10.85, "interband_onset_eV": 0.41, "reflectance_percent": {"450 nm": 68, "550 nm": 68, "633 nm": 60, "650 nm": 59}, "permittivity_at_633_nm": {"ε1": 1.3, "ε2": 32}, "interband_ε2": {"0.5 eV": 2.9, "0.75 eV": 15, "1 eV": 26, "1.25 eV": 24, "1.5 eV": 20, "2 eV": 32, "3 eV": 6.9, "5 eV": 6.7}, "colour_CIELAB": {"L*": 85, "a*": -5, "b*": -1, "C*": 5}, "sunlight_absorbed_by_an_opaque_piece_percent": 41, "daylight_through_a_10_nm_film_percent": 16, "absorption_of_a_small_sphere_in_water_um2_per_um3": {"400 to 700 nm": 16, "700 to 1350 nm": 5.0}, "mean_interband_ε2_from_800_to_2500_nm": 19}, "structure": {"cell": {"a": 7.501}, "sites": [["La", "4a", 0, 0, 0], ["Mg", "4b", 0.5, 0.5, 0.5], ["Mg", "8c", 0.25, 0.25, 0.25]], "relaxed_in": "r²SCAN", "starting_structure": "a measured one from the Crystallography Open Database"}, "ground_state": {"method": "r²SCAN", "program": "dft", "energy_above_hull_meV_per_atom": 0, "magnetic_order": "none"}, "notes_on_the_results": {"notes": ["The mean ε₁ first rises through zero at 0.68 eV, but with an ε₂ of 16 that is too damped to count as a plasmon. The lowest zero that is sharp, or has little loss, is the plasmon at 10.85 eV.", "Up to 8 eV, the mean ε₂ of the transitions between bands has local peaks of 27 at 1.1 eV, 32 at 2.0 eV and 8.9 at 4.4 eV. It first reaches 1 at 0.41 eV. A clear window, in which it stays under 1 just above the plasmon, is looked for only where the plasmon lies under 5 eV.", "Between 0.5 and 5 eV, a small sphere of it in water absorbs with its most prominent peak at 3.44 eV, where its cross-section for each volume is 69 μm² per μm³ and ε is −3.0 + 5.3i. The sphere's plasmon needs ε₁ near −3.5 and a small ε₂.", "The remaining notes are on the crystal's structure and ground state.", "Learned potentials relaxed some other structures of this formula and put them higher, and DFT didn't calculate them, so one may still be lower."]}, "run_times": {"this_property": ["r²SCAN single point with independent-particle optics (4 atoms, 8×8×8 k-mesh, 42 empty bands): 59 s on 4 vCPUs (AMD EPYC)."]}}